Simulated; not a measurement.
{"formula": "AgPdV2S4", "space_group": "P-3m1", "property": "band gap", "method": {"name": "HSE06, without phonons or spin–orbit coupling", "program": "dft", "known_error": "In our tests HSE06 left no gap in two magnets that are measured to have one of about 1 eV or more."}, "notes": ["The calculation keeps the crystal's symmetry, so it could miss a gap that needs orbitals or charges to order, or atoms to pair.", "The remaining notes are on the crystal's structure and ground state.", "Without a U, r²SCAN can turn an insulating sulfide or selenide with moments into a metal, as r²SCAN did GaV₄S₈ in our tests, though most such metals had no gap in HSE06 either.", "r²SCAN can give a metal moments that are too large, or that the real one lacks, and can choose the wrong order."], "caution": "The crystal's structure or ground state is in some doubt; see the notes after the results.", "structure": {"cell": {"a": 3.185, "c": 15.158}, "sites": [["Ag", "1a", 0, 0, 0], ["Pd", "1b", 0, 0, 0.5], ["V", "2d", "1/3", "2/3", 0.2538], ["S", "2c", 0, 0, 0.1586], ["S", "2c", 0, 0, 0.3493]], "relaxed_in": "r²SCAN", "starting_structure": "a calculated one from the Open Quantum Materials Database"}, "values": {"band_gap_eV": 0.0, "sizes_of_the_largest_moments_within_atomic_spheres_μB": {"V": 1.14}}, "ground_state": {"method": "r²SCAN", "program": "dft", "energy_above_hull_meV_per_atom": 78, "band_gap_eV": 0.0, "magnetic_order": "antiferromagnetic", "kind_of_order_is_decided_in_this_method": false}, "notes_on_the_results": {"notes": ["The remaining notes are on the crystal's structure and ground state.", "The magnetic order is undecided, since the lowest states are too close to rank with confidence.", "In its magnetic order, a distortion shifts atoms by up to 0.02 Å, which is averaged out in the structure that is given."]}, "run_times": {"this_property": ["HSE06 single point with band energies (16 atoms, 75 k-points, bands at 12 k-points, spin-polarised): 2.8 min on 16 vCPUs (AMD EPYC).", "HSE06 single point with band energies (16 atoms, 75 k-points, bands at 12 k-points, spin-polarised): 1.9 min on 32 vCPUs (Intel Xeon).", "PBEsol+U single point, 3 runs (16 atoms, 15 k-points, spin-polarised): 11 to 28 s each on 4 vCPUs (AMD EPYC), summing to 52 s.", "PBEsol+U search for the lowest filling of the orbitals (16 atoms, 15 k-points, spin-polarised, light settings): 4.0 min on 4 vCPUs (AMD EPYC).", "PBEsol+U single point (16 atoms, 15 k-points, spin-polarised): 35 s on 4 vCPUs (AMD EPYC).", "Together these used 2.1 vCPU-hours."]}}